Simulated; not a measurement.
{"formula": "Sc3FeRh4", "space_group": "P4/mmm", "property": "electric field gradients and quadrupole couplings", "method": {"name": "r²SCAN", "program": "dft", "known_error": "In our tests on 74 crystals, none a known magnet or with a U, 83 quadrupole couplings lay typically 10% from the measured ones, but small ones can be far off, and in four salts with nearly degenerate d orbitals Fe's Mössbauer splittings were mostly 1.6 to 3 times too large."}, "notes": ["The gradients are for atoms at rest. Vzz is the tensor's principal value of largest size. A coupling is the size of eQVzz/h, for the isotope's tabulated quadrupole moment Q (Stone, IAEA, INDC(NDS)-0833, 2021). A site's number counts its element's sites in the structure's order.", "The gradients are those of the magnetic state, whose order, uneven filling of the orbitals or slight distortion can give a site a gradient or an asymmetry that the structure's symmetry forbids. Where it makes a site's atoms differ, the largest is given. An NQR line leaves out the hyperfine field of that order, which would split it.", "The remaining notes are on the crystal's structure and ground state.", "r²SCAN puts the magnetic metals Cr, Fe and Co too low in energy beside many of their compounds, so one that has been made can seem unstable, most of all where that element is among its competing phases.", "r²SCAN can give a metal moments that are too large, or that the real one lacks, and can choose the wrong order."], "caution": "Some of these results are doubtful; see the notes after them.", "values": {"sites": {"Sc1": {"Vzz_1e21_V_per_m2": -0.27, "asymmetry": 0.0, "Vzz_axis": "along c", "isotope": "45Sc", "quadrupole_coupling_size_MHz": 1.46, "highest_NQR_line_MHz": 0.312}, "Sc2": {"Vzz_1e21_V_per_m2": -0.14, "asymmetry": 0.0, "Vzz_axis": "along c (towards a neighbouring Fe)", "isotope": "45Sc", "quadrupole_coupling_size_MHz": 0.746, "highest_NQR_line_MHz": 0.16}, "Fe": {"Vzz_1e21_V_per_m2": 0.49, "asymmetry": 0.0}, "Rh1": {"Vzz_1e21_V_per_m2": 1.78, "asymmetry": 0.0}, "Rh2": {"Vzz_1e21_V_per_m2": -3.12, "asymmetry": 0.0}}}, "structure": {"cell": {"a": 3.166, "c": 12.56}, "sites": [["Sc", "1a", 0, 0, 0], ["Sc", "2g", 0, 0, 0.2583], ["Fe", "1b", 0, 0, 0.5], ["Rh", "2h", 0.5, 0.5, 0.129], ["Rh", "2h", 0.5, 0.5, 0.3875]], "relaxed_in": "r²SCAN", "starting_structure": "a calculated one from the Alexandria database"}, "ground_state": {"method": "r²SCAN", "program": "dft", "energy_above_hull_meV_per_atom": 34, "magnetic_order": "antiferromagnetic"}, "notes_on_the_results": {"notes": ["At Sc1, a coarser mesh of k-points changes the gradient by 20%.", "At Sc2, a coarser mesh of k-points changes the gradient by 26%.", "At Fe, Rh1 and Rh2, a coarser mesh of k-points may change the gradient by up to a quarter, or by 0.04 × 10²¹ V/m² where it is small."]}, "run_times": {"this_property": ["r²SCAN single point with electric field gradients, 2 runs (16 atoms, spin-polarised): 50 s (338 k-points) and 92 s (784 k-points) on 16 vCPUs (AMD EPYC)."]}}